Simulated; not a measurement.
{"property": "capture of carriers at a defect's level", "host": "β-Ga₂O₃", "formula": "Ga2O3", "space_group": "C2/m", "defect": "an interstitial H next to an interstitial O", "symbol": "H_i–O_i", "level": "(+1/0)", "series": ["Capture at the levels of H_i–O_i in β-Ga₂O₃", "Capture at the (+1/0) level of H_i in β-Ga₂O₃, alone and with a neighbouring defect", "Capture at the (+1/0) level of O_i in β-Ga₂O₃, alone and with a neighbouring defect"], "method": "Every value is calculated by DFT, and not measured, in our plane-wave PAW DFT code. Each is under its method's name: the screened hybrid HSE06; DD-r²SCAN, which is r²SCAN with a share of 1/ε∞ = 0.265 of unscreened exact exchange; the middle-range hybrid HISS; or plain r²SCAN, whose gap is too narrow. The cell has 170 sites, on r²SCAN's lattice, with one mean-value k-point and smooth cutoffs centred on 510 eV (HSE06 and HISS) and 540 eV (DD-r²SCAN and r²SCAN). Each charge's start came from a search of many sites, shapes and spins in r²SCAN and HSE06, on an earlier build. HSE06 relaxed those starts. To find two states that a downhill path joins, one charge's structure is then given the other charge and relaxed. Each method relaxed both states at those spins, and followed each along the line through the minima, with closed shells kept unpolarised. Lower electronic states were searched for at both minima's structures, and not at the other points. The points take a looser SCF tolerance than the default, which moved a test's energy by under 0.2 meV. Where the carrier leaves its orbital on the defect, the difference of the two curves is extended as a straight line. Levels have Kumagai and Oba's correction (Phys. Rev. B 89, 195205), and count from that method's own band edges. The ions beyond the cell are added, as a second vibration that a point charge displaces, to the relaxation energies, Huang–Rhys factors, light, barriers and cross-sections. Cross-sections follow Alkauskas, Yan and Van de Walle (Phys. Rev. B 90, 075202), on each method's anharmonic curves. All take HSE06's electron–phonon coupling with the bands within 26 meV of the edge, uncorrected for the cell's charge, and a point charge's Sommerfeld factor at HSE06's harmonic mean mass. That analysis is by our own code. There is no spin–orbit coupling, dispersion term, vibrational entropy or narrowing of the gap by vibrations.", "lab_check": {"result": "This kind missed most of the marks that were set before it was compared with measurements. Only its levels passed. The figures are HSE06's, mostly for Si, Ge and GaN, and no gate oxide or silicon nitride was checked.", "levels": "Passed in HSE06 and DD-r²SCAN, and missed in the other two. 55 of 57 were found, and missed by 0.13 eV on average (10% of the gap), and by up to 0.67. DD-r²SCAN's missed by 0.13, HISS's by 0.18 and r²SCAN's by 0.28. Differences within a host missed by 0.14 eV, which is 90% of their mean size, though those over 0.2 eV had the right sign in 93% of pairs. The only three in oxides (Ga₂O₃ and ZnO) were all about 0.4 eV too shallow (34 to 71% of their depth). HSE06's gaps of GaN and AlN are 8% too narrow, and the other hybrids' 5 to 16% too wide. Oxides' gaps may be further off.", "relaxation_energies": "Missed. 20 were too large by 0.17 eV on average (53% of the measured mean), as an offset and not a factor, and the other hybrids' were larger still. In GaN about 0.07 eV of that comes from how the measured ones are defined. Changes within a host were good to 28%, and those over 0.1 eV had the right sign in 96% of pairs. Ten phonon energies were 37% too low, largely as they leave out the ions beyond the cell.", "light": "Missed. All 16 energies were too low, by 0.45 eV on average (17%; DD-r²SCAN's missed by 12% and HISS's by 11%) and by up to 1.3 in ZnO, though changes over 0.2 eV within a host all had the right sign. Ten widths in GaN were within 11% on average, but their order was unreliable.", "cross_sections": "Missed badly. 30 of 44 got a value. The 16 that release under three times their relaxation energy were off by a median factor of 10, and by up to 10⁵. The other 14 were off by a median factor of about 6,000, and by up to 10¹⁰ or more, nearly all too low, as were all 7 at attractive centres.", "barriers": "Missed. The cross-sections' own had a value for only 11, which missed by 0.02 eV on average, or as much as their size. Of the 16 classical barriers on the curves, 8 were under 0.1 eV, and the rest were 0.12 to 2.3 eV. So a high barrier or a small cross-section here doesn't show that the real capture is slow."}, "known_error": "A random sample, of 69 levels of 25 defects, was repeated in HSE06 in a cell about twice as large, at one k-point. In gaps over 2 eV the levels moved by 0.3% of the gap on average, the relaxation energies by 1.5% of their mean and the barriers by 5% of theirs. In narrower gaps those were 1.3%, 7% and 27%, the last mostly in a few cases. Cross-sections typically moved under twofold, but at worst by over 10⁵ (in Ge). By the later, fuller set of those repeats, about one in nine distances between the minima, and one in seven Huang–Rhys factors, moved by 10% or more. Searching 26 crossings in all coordinates changed their barriers by about 20% of their mean, and lowered 5 by over 0.1 eV. In a small cell, VASP's HSE06 repeated 172 sums of the two relaxation energies to 0.3% of their mean in the wider gaps, and to 0.5% in the narrower. In one more it ended in another electronic state, and was 55% higher. A barrier that rests on an extended curve is rough. Searching 61 defects again, with three times the random moves, found a lower state at 7 of their 183 stable charges (4%).", "definitions": "Q is the mass-weighted distance along the straight line from the higher charge's minimum (x = 0) to the lower's (x = 1). A charge's relaxation energy is its energy at the other's structure above its own minimum. Its phonon energy is from the cell's curvature along Q about that minimum, and its Huang–Rhys factor counts the phonons in its relaxation. A barrier on the curves is the least classical energy at which the two states meet, with the carrier at its band's edge. Tunnelling or a crossing off the line can make a real activation energy far lower, and a repulsive centre's field adds to it. Marcus's is (released − λ)²/4λ, for the mean relaxation energy λ, where the two are within twofold. A capture is inverted if it releases more than the final charge's relaxation energy. Light's energies are vertical ones, between the level and that band's edge. They're given where they lie in the gap and both charges keep the carrier on the defect, and don't show that it glows. A width is at half height, for a Gaussian. It takes one vibration along the line for all those in the cell, and so is narrower than they would give wherever soft and stiff ones both take part. A cross-section is for direct capture by many phonons alone, into one final structure, and is the coefficient over √(3kT/m), with the density-of-states mass. It leaves out capture through excited or hydrogen-like states, other vibrations, Auger capture and light, so a real one can be far larger. The carrier is taken to be in its band, though many oxides trap holes by themselves. A host's atom between the sites, with an empty site beside it, has sometimes just swung aside by about 1 Å, with its bonds whole. A small v is a vacancy.", "notes_with_values_in_HSE06_unless_they_name_another_method": ["In this host HSE06 traps a hole with no defect, about 0.24 eV from its band's edge. So a defect binds one only by as much as its level is deeper than that.", "Some of these results are doubtful; see the notes after them."], "band_gap_eV": {"HSE06": 4.21, "DD-r²SCAN": 5.54, "HISS": 5.39, "r²SCAN": 3.02}, "level_above_valence_band_eV": {"HSE06": 3.12, "DD-r²SCAN": 3.67, "HISS": 3.84, "r²SCAN": 2.0}, "distance_between_the_minima_u½Å": {"HSE06": 5.15, "DD-r²SCAN": 5.18, "HISS": 5.17, "r²SCAN": 5.33}, "longest_move_of_an_atom_Å": {"HSE06": 0.69, "DD-r²SCAN": 0.69, "HISS": 0.68, "r²SCAN": 0.73}, "part_of_each_relaxation_energy_from_ions_beyond_the_cell_eV": 0.3, "states": [{"charge": 1, "net_spin_μB": 0, "structure_in_HSE06": "One H lies between the sites, with 1 O at 1.00 Å. One O lies 0.86 Å from a 3-fold site of O, with 1 O at 1.40 Å, 1 H at 1.50 Å and 1 Ga at 1.91 Å. Those two atoms are 1.50 Å apart. Of the host's other atoms, these have drawn apart: Ga–O from 1.94 to 2.74 Å.", "relaxation_energy_eV": {"HSE06": 3.17, "DD-r²SCAN": 3.49, "HISS": 3.84, "r²SCAN": 2.39}, "phonon_energy_meV": {"HSE06": 41, "DD-r²SCAN": 45, "HISS": 47, "r²SCAN": 36}, "Huang_Rhys_factor": {"HSE06": 74.0, "DD-r²SCAN": 75.0, "HISS": 78.0, "r²SCAN": 61.0}}, {"charge": 0, "net_spin_μB": 1, "structure_in_HSE06": "One H lies between the sites, with 1 O at 1.01 Å. One O lies between the sites, with 1 H at 1.01 Å, 3 Ga at 1.92 to 2.42 Å and 3 O at 2.02 to 2.44 Å. One O lies between the sites, with 2 Ga at 1.87 to 1.94 Å, 2 O at 2.02 to 2.32 Å and 1 H at 2.42 Å. A 3-fold site of O is empty, 1.88 Å from the H, 1.18 Å from the O and 1.09 Å from the O.", "relaxation_is_a_rough_one_from_an_extended_curve_in": "HSE06, DD-r²SCAN, HISS and r²SCAN", "relaxation_energy_eV": {"HSE06": 5.48, "DD-r²SCAN": 5.71, "HISS": 5.96, "r²SCAN": 4.84}, "phonon_energy_meV": {"HSE06": 43, "DD-r²SCAN": 44, "HISS": 45, "r²SCAN": 41}, "Huang_Rhys_factor": {"HSE06": 130.0, "DD-r²SCAN": 130.0, "HISS": 130.0, "r²SCAN": 110.0}}], "electron_capture": {"reaction": "H_i–O_i(+1) + e⁻ → H_i–O_i(0)", "centre": "attractive", "energy_released_eV": {"HSE06": 1.09, "DD-r²SCAN": 1.87, "HISS": 1.55, "r²SCAN": 1.02}, "barrier_rests_on_an_extended_curve_in": "HSE06, DD-r²SCAN, HISS and r²SCAN", "Marcus's_barrier_eV": {"HSE06": 0.6, "DD-r²SCAN": 0.41, "HISS": 0.57}, "absorbed_light_that_frees_the_carrier_eV": {"DD-r²SCAN": 5.36, "HISS": 5.39}, "doubts_on_the_cross_section": "The coupling along the line is very weak, as it is where symmetry forbids it, so other vibrations, or a band just past the edge, may carry the capture. An attractive centre often captures much faster through its hydrogen-like states.", "direct_multiphonon_cross_section_at_300_K_cm²": {"HSE06": "under 1e-24", "DD-r²SCAN": "under 1e-24", "HISS": "under 1e-24", "r²SCAN": "under 1e-24"}, "in_HSE06": {"coupling_eV_per_u½Å": 0.0003, "coupling_taken_at": "H_i–O_i(0)", "Sommerfeld_factor_at_300_K": 7.7}}, "hole_capture": {"reaction": "H_i–O_i(0) + h⁺ → H_i–O_i(+1)", "centre": "neutral", "energy_released_eV": {"HSE06": 3.12, "DD-r²SCAN": 3.67, "HISS": 3.84, "r²SCAN": 2.0}, "barrier_on_the_curves_eV": {"HSE06": 0.0, "DD-r²SCAN": 0.01, "HISS": 0.0, "r²SCAN": 0.06}, "Marcus's_barrier_eV": {"HSE06": 0.08, "DD-r²SCAN": 0.05, "HISS": 0.06}, "emitted_light_eV": {"DD-r²SCAN": 0.18}, "no_cross_section": "No usable electron–phonon coupling was obtained."}, "agreement_between_methods": {"the_level_lies": {"in the gap's upper half": "HSE06, DD-r²SCAN, HISS and r²SCAN"}, "the_lower_barrier_on_the_curves_is": {"the hole's": "HSE06, DD-r²SCAN, HISS and r²SCAN"}, "the_electron's_capture_is": {"not inverted": "HSE06, DD-r²SCAN, HISS and r²SCAN"}, "the_hole's_capture_is": {"not inverted": "HSE06 and r²SCAN", "inverted": "DD-r²SCAN and HISS"}, "range_of_λ_among_the_hybrids_as_percent_of_its_mean": 12}, "atoms_in_HSE06": {"orbital_that_takes_the_carrier": "By Löwdin's projections at x = 0.5 and one k-point, which can make like atoms differ, it has 45% on O3 (mostly p) and 39% on O1 (mostly p), and 1% on the half of the atoms that is furthest from the defect.", "bonds_and_near_distances_that_change_most_Å_from_+1_to_0": ["O1–O3 1.403 → 2.021", "Ga4–O1 2.507 → 1.933", "H1–O1 1.504 → 1.015", "O2–H1 1.002 → 1.426", "Ga3–O2 2.124 → 2.006", "O4–Ga5 1.977 → 2.086"], "columns": "atom | place at x = 0, in Å from the defect's middle | move to x = 1, in Å | moments at x = 0 and 1, in μB | Bader charges likewise", "nearest_atoms": ["H1 | 0.49 0.32 -0.48 | -0.34 -0.06 0.21 | 0.00 0.01 | 0.64 0.65", "O1 | -0.49 -0.32 0.48 | -0.32 0.39 -0.46 | 0.00 0.24 | -0.72 -1.21", "O2 | 1.44 0.57 -0.66 | 0.05 -0.04 -0.02 | 0.00 0.00 | -1.33 -1.35", "O3 | -1.20 -1.49 0.16 | 0.43 -0.46 -0.05 | 0.00 0.64 | -0.73 -0.91", "Ga1 | -1.42 0.71 1.78 | 0.03 0.04 -0.08 | 0.00 0.00 | 2.05 2.06", "Ga2 | 1.92 0.57 1.23 | 0.03 0.00 -0.10 | 0.00 0.00 | 1.98 1.97", "Ga3 | 1.79 -1.04 -1.99 | -0.02 0.04 0.05 | 0.00 0.00 | 2.05 2.05", "O4 | 0.56 0.65 2.48 | -0.04 -0.06 -0.14 | 0.00 0.00 | -1.34 -1.35", "Ga4 | -1.69 -1.06 -1.59 | 0.11 0.04 0.21 | 0.00 0.00 | 1.99 2.02", "O5 | -1.06 2.18 0.53 | -0.06 0.14 0.01 | 0.00 0.02 | -1.34 -1.33", "O6 | -1.09 -4.10 0.51 | -0.01 -0.10 0.01 | 0.00 0.07 | -1.34 -1.31", "Ga5 | 0.35 2.10 3.81 | -0.01 0.00 -0.04 | 0.00 0.00 | 2.05 2.05"]}, "curves_in_HSE06": {"columns": "x | Q in u½Å | the cell's energy in eV above its own minimum, of H_i–O_i(+1) | of H_i–O_i(0). Brackets mark a point that the curve leaves out, as one charge's electrons are changing their state there or before it, and a dash one that wasn't obtained.", "points": ["-0.58 | -3.00 | 2.652 | (4.124)", "-0.45 | -2.34 | 1.447 | (2.924)", "-0.32 | -1.64 | 0.637 | (2.119)", "-0.18 | -0.91 | 0.175 | (1.662)", "0.00 | 0.00 | 0.000 | (1.490)", "0.17 | 0.86 | 0.131 | (1.624)", "0.33 | 1.72 | 0.482 | (1.975)", "0.50 | 2.58 | 0.985 | 1.549", "0.67 | 3.43 | 1.578 | 0.694", "0.83 | 4.29 | 2.213 | 0.169", "1.00 | 5.15 | 2.872 | 0.000", "1.15 | 5.93 | 3.482 | 0.124", "1.33 | 6.87 | 4.245 | 0.577", "1.53 | 7.88 | (5.148) | 1.392", "1.73 | 8.92 | – | 2.642"]}, "host_crystal": {"primitive_cell_Å": ["0.0000 3.0398 0.0000", "-1.3888 0.0000 5.6410", "6.1283 -1.5199 0.0022"], "supercell_matrix": [[-2, -2, -1], [-4, 1, 0], [1, -1, -2]], "nearest_image_Å": 12.6, "means_over_directions_in_r²SCAN": {"optical_permittivity": 3.78, "static_permittivity": 11.0, "mean_longitudinal_optical_phonon_meV": 80}, "masses_of_one_band_and_valley_in_HSE06": {"electron": {"density_of_states": 0.27, "harmonic_mean": 0.27}, "hole": {"density_of_states": 3.7, "harmonic_mean": 3.6}}}, "notes_on_the_results": {"notes_with_values_in_HSE06_unless_they_name_another_method": ["At the other charge's structure H_i–O_i(+1) has a lower electronic state than the one whose values are given: by 0.06 eV in HSE06 (net spin 0 μB), 0.24 eV in DD-r²SCAN (net spin 0 μB), 0.20 eV in HISS (net spin 0 μB) and 0.08 eV in r²SCAN (net spin 0 μB).", "H_i–O_i(0) is never the lowest charge (a negative U), by at least 0.56 eV: +1 and -1 are equal at 2.56 eV from the valence band's edge.", "In HSE06, DD-r²SCAN, HISS and r²SCAN an atom moves by over 0.6 Å, so one straight vibration describes the change only roughly."]}, "run_times": ["HSE06 relaxation and search for lower electronic states in our DFT code, 3 runs (172 atoms): 26 to 29 s each on one H100.", "HSE06 in our DFT code: both charges' relaxations, the points of both curves, and the searches for lower electronic states (172 atoms): 228 s on one H100.", "HSE06 relaxation of the perfect supercell, and band edges in the primitive cell, in our DFT code (170 atoms): 19 s on one H200.", "HSE06 electron–phonon couplings with the band edges in our DFT code (172 atoms): 119 s on one H100.", "DD-r²SCAN in our DFT code: both charges' relaxations, the points of both curves, and the searches for lower electronic states (172 atoms): 310 s on one H100.", "DD-r²SCAN relaxation of the perfect supercell, and band edges in the primitive cell, in our DFT code (170 atoms): 17 s on one H200.", "HISS in our DFT code: both charges' relaxations, the points of both curves, and the searches for lower electronic states (172 atoms): 378 s on one H100.", "HISS relaxation of the perfect supercell, and band edges in the primitive cell, in our DFT code (170 atoms): 51 s on one H200.", "r²SCAN in our DFT code: both charges' relaxations, the points of both curves, and the searches for lower electronic states (172 atoms): 1,274 s on 32 vCPUs (AMD EPYC 9755).", "r²SCAN relaxation of the perfect supercell, and band edges in the primitive cell, in our DFT code (170 atoms): 20 s on 32 vCPUs (AMD EPYC)."]}